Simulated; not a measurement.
{"property": "core-level binding energies and their shifts (XPS)", "surface": "Ru(0001), with a full layer of H in fcc hollows", "species": "NH (imidogen), adsorbed whole. Its N is bonded to 3 Ru of the surface, in a hollow with no atom of the next layer beneath it. Within the slab 3 Ru–H bonds opened and 1 Ru–H bond formed.", "structure_from": "r²SCAN+rVV10 in our DFT code relaxed it, after a search with a learned potential. It's the lowest structure found in which the adsorbate stays whole, but the search also met a lower product of a reaction. In that functional it lies at -3.88 eV from the clean slab and the free adsorbate.", "series": ["Core levels after adsorption of NHx on Ru(0001), with a full layer of H in fcc hollows, changing the number of H", "Core levels after adsorption of NH on Ru(0001), changing how the surface is ended"], "slab": "The slab was cut from the bulk crystal, with 4 atomic layers. The lowest 2 are held at the bulk's places. Here its cell has 64 Ru, 17 H and N in all, on 1.01 nm², which makes 0.99 of the added species per nm².", "definition": "A binding energy is the energy that takes one electron out of that atom's core shell, with the other electrons relaxed and the nuclei held, as in the main line of an X-ray photoelectron spectrum (XPS). It counts from the Fermi level. For a shift from a gas, the clean face's work function is added. A shift is this line less the other, so that a positive one is a higher binding energy. Its initial-state part is the change in the depth of the shell's Kohn–Sham level without a hole, and its final-state part is the rest, which is negative where the hole is better screened. Satellites, multiplets and vibrations are left out.", "method": "Plane-wave PAW DFT in VASP 6.6.1, in r²SCAN, RPBE and PBEsol, all on that one structure, with a cutoff of 450 eV, real-space projectors, Gaussian smearing of 0.15 eV, a shifted 3×3 mesh, and the Coulomb kernel cut off across the vacuum. The PAW files are Ru, H and N_GW. Each energy is the difference of two self-consistent total energies, with and without the hole (ΔSCF). The hole is spherical and has no spin, and the rest of the core is frozen. The runs have no spin. The electron goes to the Fermi level. Our own classical correction, for a charge and its mirror image with the calculated dipole, takes out the repulsion of the hole's periodic images. Charges are Bader's, from critic2, and count the hole's own. They're only a rough guide to a shift, since a hole makes its atom's basin swell, and the border between two atoms of one element moves easily. So a species' gain of Bader electrons overstates what the hole draws from the slab, most of all where its atom is bonded to the surface. A bond here is a distance within about 0.4 Å of the sum of two covalent radii.", "scale": "The calculation gives only differences, so each functional is made to match one measured line of each element, which no shift depends on: N 1s at 405.52 eV in NH3 gas (as given by Jana and Herbert, 2023); Ru 3d5/2 at 280 eV from the Fermi level in ruthenium (as given by the X-Ray Data Booklet).", "known_errors": "Our lab check was on faces of metals, clean and with atoms or small molecules. r²SCAN missed 19 measured shifts of the substrate's own top atoms by 0.07 eV on average, or 20% of their mean size (RPBE by 0.06 eV and PBEsol by 0.06 eV), and by 0.1 at most, and had the right sign in 15 of the 15 of 0.2 eV or more. It missed 34 binding energies by 0.20 eV on average, or 0.05% (RPBE by 0.26 eV and PBEsol by 0.27 eV), and by 0.7 at most. In a change of those from one species or surface to another it missed by 0.29 eV, or 23% of the changes' mean size. That met our own marks. On the molecules by which we chose the PAW files, r²SCAN's shifts differed on average from those of all-electron PySCF, whose whole core relaxes, by 0.04 eV for N (1%; 8 molecules; 0.02 eV in the final-state part alone) and 0.34 eV for Ru (5%; 3 molecules; 0.07 eV in the final-state part alone). In tests on Al, Cu or Ru, a line moved by 0.02 eV on average and 0.07 at most with the holes twice as far apart, at the same coverage (6 holes, in PBEsol); by 0.01 eV on average and 0.02 at most with a finer k-mesh (6 holes, in PBEsol); by 0.04 eV on average and 0.14 at most with a cutoff of 600 eV and exact projectors (6 holes, in r²SCAN). At the top of a tall species the holes' distance moved one by 0.11 eV. No thicker slab of a metal was tested. No shift of a surface species from a free molecule was checked against measurements, and such a one also has the error of the face's vacuum level. The lines are for this coverage, and include the field of the species in the other cells. In three PBEsol tests outside metals, a quarter of the coverage moved a line by 0.14 to 0.37 eV, or 14 to 27% of the species' change to the vacuum level. A line also depends on its structure: bonds 0.02 Å shorter moved one molecule's Hf 4f by 0.22 eV.", "substrate": {"about": "Its own lines are of a hole in a supercell of 96 atoms of the bulk crystal, at the slab's calculated lattice. The scales' crystals have lattices of their own, so even a pure metal's line can differ a little from the one that sets its scale.", "binding_energy_eV": {"Ru 3d5/2": {"r²SCAN": 279.99, "RPBE": 280.0, "PBEsol": 279.99}}, "clean_face's_work_function_eV": {"r²SCAN": 5.0, "RPBE": 4.84, "PBEsol": 5.03}, "work_function_with_the_species_in_r²SCAN_eV": 4.64}, "lines": [{"line": "N 1s", "atom": "N1", "which_is": "N in NH, bonded to H, and to 3 Ru of the surface", "atoms_like_it_with_itself": 1, "bond_lengths_ang": {"H": [1.02], "surface Ru": [2.0, 2.0, 2.0]}, "height_over_the_clean_face's_outermost_heavy_atom_ang": 1.4, "binding_energy_eV": {"r²SCAN": 397.41, "RPBE": 397.53, "PBEsol": 397.71}, "shifts": [{"from": "free NH3's N bonded to 3 H", "eV": {"r²SCAN": -3.11, "RPBE": -3.15, "PBEsol": -2.78}, "initial-state_part_in_r²SCAN_eV": 2.38, "final-state_part_in_r²SCAN_eV": -5.49}], "in_r²SCAN": {"bader_charge_without_and_with_the_hole_e": [-1.02, -1.11], "species'_gain_of_bader_electrons_with_the_hole": 0.9, "correction_for_the_hole's_images_already_included_eV": 0.0}}, {"line": "Ru 3d5/2", "atom": "Ru2", "which_is": "surface Ru bonded to 2 H and 9 Ru, and to N of the species", "atoms_like_it_with_itself": 3, "bond_lengths_ang": {"H": [1.84, 1.85], "Ru": "2.60 to 2.78", "species N": [2.0]}, "height_over_the_clean_face's_outermost_heavy_atom_ang": 0.0, "binding_energy_eV": {"r²SCAN": 280.0, "RPBE": 280.01, "PBEsol": 279.99}, "shifts": [{"from": "the substrate's own line", "eV": {"r²SCAN": 0.01, "RPBE": 0.02, "PBEsol": -0.01}, "initial-state_part_in_r²SCAN_eV": 0.02, "final-state_part_in_r²SCAN_eV": -0.01}], "in_r²SCAN": {"bader_charge_without_and_with_the_hole_e": [0.31, -0.02], "correction_for_the_hole's_images_already_included_eV": 0.0}}, {"line": "Ru 3d5/2", "atom": "Ru3", "which_is": "surface Ru bonded to 4 H and 9 Ru", "atoms_like_it_with_itself": 1, "bond_lengths_ang": {"H": [1.59, 1.78, 1.82, 1.82], "Ru": "2.71 to 2.74"}, "height_over_the_clean_face's_outermost_heavy_atom_ang": 0.1, "binding_energy_eV": {"r²SCAN": 279.93, "RPBE": 279.94, "PBEsol": 279.87}, "shifts": [{"from": "the substrate's own line", "eV": {"r²SCAN": -0.07, "RPBE": -0.06, "PBEsol": -0.12}, "initial-state_part_in_r²SCAN_eV": -0.18, "final-state_part_in_r²SCAN_eV": 0.11}], "in_r²SCAN": {"bader_charge_without_and_with_the_hole_e": [0.19, -0.16], "correction_for_the_hole's_images_already_included_eV": 0.0}}], "agreement_of_the_functionals": {"shifts_whose_sign_they_agree_on": 1, "shifts_whose_sign_they_disagree_on": 0, "other_shifts_within_0.1_eV_of_zero_in_one_or_more": 2, "their_mean_span": "0.15 eV, or 15% of the shifts' mean size"}, "clean_face's_top_atoms'_binding_energies_in_r²SCAN_eV": ["Ru bonded to 3 H and 9 Ru, 0.0 Å deep: 279.77", "Ru bonded to 12 Ru, 2.1 Å deep: 280.10"], "structure": {"about": "In Å, with z along the outward normal. The atoms with lines are numbered, and the rest of the species and the slab's nearest atoms follow.", "cell_ang": [[10.788, 0.0, 0.0], [-5.394, 9.343, 0.0], [0.0, 0.0, 19.0]], "atoms": ["N1 0.00 0.00 0.00", "Ru2 -0.03 -1.50 -1.32", "Ru3 2.71 -1.57 -1.25", "H 0.00 0.00 1.02", "H 2.70 -1.56 0.35", "H 4.05 -2.34 -0.36", "H 2.68 0.03 -0.37", "H 1.32 -2.34 -0.37", "H -1.35 -2.32 -0.35", "Ru -1.31 0.76 -1.30", "Ru 1.29 0.77 -1.32", "Ru -1.35 -0.78 -3.49", "Ru 1.34 -0.78 -3.49", "Ru 4.03 -0.77 -3.48", "Ru 0.00 -3.12 -3.50", "Ru 2.69 -3.11 -3.48", "Ru 5.42 -1.56 -1.39", "Ru -2.73 -1.57 -1.38", "Ru 4.06 -3.91 -1.39", "H 1.34 2.33 -0.35", "H -2.70 0.03 -0.35", "H -1.37 2.32 -0.35", "Ru 4.06 0.80 -1.38", "Ru 1.33 -3.92 -1.38", "Ru -1.35 -3.89 -1.38", "H 5.39 0.00 -0.35", "H 2.69 -4.66 -0.35", "H 0.00 -4.67 -0.33"]}, "run_times": ["the ground state of a slab in VASP, in PBEsol and then RPBE and then r²SCAN (82 atoms): 966 s on 16 vCPUs (AMD EPYC).", "a core hole of a slab in VASP, in PBEsol and then RPBE and then r²SCAN, 3 runs (82 atoms): 1,200 to 1,857 s each on 16 vCPUs (AMD EPYC, Intel Xeon)."]}